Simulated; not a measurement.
{"formula": "Li4Gd3Pb4", "space_group": "Immm", "property": "relaxed structure and formation energy", "method": {"name": "r²SCAN", "program": "our DFT code", "known_error": "On alloys and other crystals with few anions or none in our tests, it missed measured formation enthalpies by 0.05 eV per atom and volumes by 1.5% on average. Its competing phases and elements may have used any of our builds. Put on one zero, their energies agreed within 0.13 meV per atom in nine of ten, but about one magnetic run in fifty ended in another state."}, "notes": ["A learned potential took the relaxation's first steps, and DFT finished it. No distortion of lower symmetry was looked for, except any that an order of spins or orbitals brings, so the crystal may be unstable against one.", "The values with spin–orbit coupling rest on a further run, with no atom moved and the spins started along c. All the others leave it out. In our tests on six compounds, our DFT code and VASP differed by 0.01 eV per atom on average in the coupling's effect on the formation energy.", "The hull is built from a list of measured and predicted phases of these elements, in the same method. Most of those were relaxed by a learned potential and then loosely by DFT, which in a few left the potential's cell as it was.", "Without spin–orbit coupling, which lowers free atoms of Tl, Pb, Bi and Po, the cohesive energy is too high.", "The states at the Fermi level are averaged over about 0.1 eV.", "A label such as Gd1 counts that element's sites, in the structure's order.", "The formation energy is relative to bcc Li, ferromagnetic hcp Gd and fcc Pb.", "Our list of phases has no other structure of this formula, so none was compared.", "r²SCAN can choose the wrong magnetic order in a metal."], "structure": {"cell": {"a": 4.669, "b": 7.257, "c": 15.338}, "sites": [["Li", "8l", 0, 0.3096, 0.3259], ["Gd", "2a", 0, 0, 0], ["Gd", "4j", 0.5, 0, 0.3728], ["Pb", "4h", 0, 0.2055, 0.5], ["Pb", "4i", 0, 0, 0.2144]], "relaxed_in": "r²SCAN", "before_relaxation": {"source": "a guess, made by putting other elements into another crystal's structure, and relaxing or resizing it with learned potentials", "space_group": "Immm", "cell": {"a": 4.675, "b": 7.268, "c": 15.288}, "sites": [["Li", "8l", 0, 0.3113, 0.3259], ["Gd", "2a", 0, 0, 0], ["Gd", "4j", 0.5, 0, 0.3735], ["Pb", "4h", 0, 0.2058, 0.5], ["Pb", "4i", 0, 0, 0.2156]]}}, "values": {"formation_energy_eV_per_atom": -0.59, "energy_above_hull_meV_per_atom": 0, "cohesive_energy_eV_per_atom": 3.28, "band_gap_eV": 0.0, "states_at_fermi_level_per_eV_per_atom": 0.22, "unenhanced_sommerfeld_coefficient_mJ_per_K2_per_mol_of_atoms": 0.53, "density_g_per_cm3": 8.49, "volume_Å3_per_atom": 23.62, "magnetic_order": "antiferromagnetic", "kind_of_order_is_decided_in_this_method": true, "net_moment_μB_per_formula_unit": 0.0, "formation_energy_with_spin_orbit_eV_per_atom": -0.619, "band_gap_with_spin_orbit_eV": 0.0, "states_at_fermi_level_with_spin_orbit_per_eV_per_atom": 0.24, "dimensions_of_bonding": 3, "is_polar": false, "nearest_neighbours_Å": {"Li–Li": 2.76, "Li–Pb": 2.77, "Gd–Pb": 3.17, "Li–Gd": 3.32}, "neighbours": {"Li": "1 Li at 2.76 Å, 4 Pb (1 at 2.77, 2 at 2.78 and 1 at 2.82 Å) and 3 Gd (2 at 3.32 and 1 at 3.35 Å)", "Gd1": "6 Pb (4 at 3.17 and 2 at 3.29 Å) [octahedron, angles 85 to 95°]", "Gd2": "6 Li (4 at 3.32 and 2 at 3.35 Å), 6 Pb (2 at 3.37 and 4 at 3.39 Å) and 1 Gd at 3.90 Å [2 more Pb at 3.87 Å]", "Pb1": "2 Li at 2.77 Å, 1 Pb at 2.98 Å and 6 Gd (2 at 3.17 and 4 at 3.39 Å)", "Pb2": "6 Li (4 at 2.78 and 2 at 2.82 Å) and 3 Gd (1 at 3.29 and 2 at 3.37 Å) [2 more Gd at 3.87 Å]"}, "lowest_mixture_of_other_formulas": [{"formula": "LiGdPb", "space_group": "Pnma", "share_of_atoms": 0.818, "formation_energy_eV_per_atom": -0.643, "structure_is_by_analogy": true}, {"formula": "LiPb", "space_group": "Pm-3m", "share_of_atoms": 0.182, "formation_energy_eV_per_atom": -0.319, "structure_is_from": "the Materials Project"}], "energy_above_that_mixture_meV_per_atom": -6}, "notes_on_the_results": {"notes": ["The relaxed crystal is itself among the listed phases, one built by analogy with a form of Li₄La₃Ge₄.", "Its electrons could fill whole bands, but these overlap the next by at least 1.53 eV."]}, "run_times": {"relaxation_and_ground_state": ["The learned potential PET-OMat, first guess at the structure, which DFT may not use (11 atoms): 12 s on 4 vCPUs (AMD EPYC).", "Our DFT code, r²SCAN single point (11 atoms, 48 k-points, spin-polarised): 34 s on 4 vCPUs (Intel Xeon).", "Our DFT code, r²SCAN single point, 18 runs (spin-polarised): from 5 s (11 atoms, 200 k-points, light settings) to 97 s (22 atoms, 216 k-points) on 16 vCPUs, summing to 6.8 min.", "Our DFT code, r²SCAN relaxation, 4 runs (spin-polarised): from 19 s (11 atoms, 135 k-points, 5 steps) to 64 s (22 atoms, 216 k-points, 4 steps) on 16 vCPUs (Intel Xeon), summing to 2.5 min.", "Our DFT code, r²SCAN single point with band energies (22 atoms, 216 k-points, bands at 118 k-points, spin-polarised): 1.8 min on 16 vCPUs (Intel Xeon).", "Our DFT code, r²SCAN single point with density of states (22 atoms, 32 k-points, 256-point k-mesh for the density of states, spin-polarised): 36 s on 16 vCPUs (Intel Xeon).", "Our DFT code, r²SCAN+SOC single point with density of states (22 atoms, 32 k-points, 256-point k-mesh for the density of states): 2.5 min on 16 vCPUs (Intel Xeon).", "Together these used 3.8 vCPU-hours."]}}